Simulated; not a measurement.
{"formula": "Cs3B6H12Se4Br", "space_group": "P6_3mc", "property": "point defect", "of": {"defect": "interstitial Se"}, "method": {"name": "r²SCAN supercell at one k-point, searched from several starting structures in PBEsol, corrected for its size, and set against HSE06's band edges", "program": "VASP 6.6.1, with our DFT code for the band edges and the permittivity, and pydefect 0.10.1 for the correction"}, "notes": ["Charges from +2 to −2 were calculated, in a supercell of 104 atoms whose images lie 10.7 Å apart. There, at one mean-value k-point, away from Γ, VASP relaxed 22 defect structures with PBEsol, and then, with r²SCAN, the best at each charge that the defect held. A relaxation stops, often at its first step in the second functional, once it is predicted to gain under 4 meV more in the first or 8 meV in the second, and that gain is counted. One that runs out of steps may have up to 50 meV left. The size correction (after Kumagai and Oba) uses a static permittivity of 5.4 to 5.9 by axis.", "Only its likeliest places were calculated, so a lower one may have been missed. Only the nearest neighbours are listed, so longer bonds may be left out.", "The remaining notes are on the crystal's structure and ground state.", "The gap in r²SCAN is typically 20 to 30% too narrow, by our tests."], "caution": "Some of these results are doubtful; see the notes after them.", "structure": {"cell": {"a": 10.721, "c": 8.887}, "sites": [["Cs", "6c", 0.1558, 0.8442, 0], ["B", "6c", 0.2308, 0.7692, 0.3657], ["B", "6c", 0.4363, 0.5637, 0.6689], ["H", "6c", 0.4338, 0.5662, 0.8046], ["H", "6c", 0.4963, 0.5037, 0.6174], ["H", "12d", 0.1076, 0.4044, 0.3236], ["Se", "2b", "1/3", "2/3", 0.2765], ["Se", "6c", 0.2258, 0.7742, 0.5969], ["Br", "2a", 0, 0, 0.254]], "relaxed_in": "r²SCAN", "starting_structure": "a calculated one from the Materials Project"}, "values": {"stable_charges": null, "transition_levels": null, "formation_energy_with_fermi_level_at_valence_band_top_eV": null, "formation_energy_with_fermi_level_in_mid_gap_eV": null}, "ground_state": {"method": "r²SCAN", "program": "our DFT code", "energy_above_hull_meV_per_atom": 0, "magnetic_order": "none"}, "notes_on_the_results": {"notes": ["The band edges are HSE06's, by our DFT code, 5.6 eV apart. Aligned by the mean electrostatic potential, HSE06's valence-band top lies 0.38 eV below r²SCAN's, and its conduction-band bottom 0.23 eV above r²SCAN's, whose gap is 5.01 eV with the supercell's settings. Unless it is said below, a deep level stays put while those edges move, so its depth changes by that edge's shift.", "The defect's levels aren't settled, since at a charge of −2 a run didn't finish or didn't settle.", "The study goes on without counting those runs of the defect, so none of the numbers below is settled. As the Fermi level rises through the gap, the defect's charge goes from +2 to 0, then −2. (+2/0) isn't settled: at a charge of +1, its electron might trap itself in so polar a crystal, and no distortion that would trap it was calculated. Whatever that state's energy, the charges +2 and 0 cross 0.27 eV above the valence-band top and 5.35 eV below the conduction-band bottom. The charge of 0 may not be stable at all, since the state at a charge of +1 may lie lower. (0/−2) lies 4.05 eV above the valence-band top and 1.57 eV below the conduction-band bottom. It takes more than one electron at once (negative U), and there the charge −1 lies 0.52 eV higher with its hole self-trapped (and its self-interaction taken out).", "At a charge of −2, it has 3 B at 2.08 to 2.12 Å, and 3 H atoms have moved 1.8 to 2.4 Å off their sites. At a charge of 0, it has 1 H at 1.47 Å, and one H atom has moved 1.7 Å off its site. At a charge of +2, it has 2 H at 1.99 to 2.39 Å, 1 B at 2.09 Å and 1 Se at 2.39 Å, and one H atom has moved 2.8 Å off its site.", "Formation energy, not settled: 0.64 eV with the Fermi level in mid-gap (0.09 eV at the valence-band top and −2.49 eV at the conduction-band bottom), with a chemical potential, counted from the element at 0 K, of −0.09 eV for Se, in equilibrium with solid CsBr from the Materials Project, solid Cs₃(B₁₂H₁₂)Br from the Materials Project, solid BSe₂ from the Materials Project and solid Cs₄B₉Se₉ from the Materials Project. By these energies the crystal can't form from Br₂ and H₂ at 1000 K and 1 bar (−1.08 eV for Br and −0.71 eV for H), so the growth that needs the least of those gases is taken, whether or not it is the best. Where the energy is below zero, the defect would form until it had moved the Fermi level.", "At a charge of −2 at least one starting structure didn't settle, or rearranged the whole cell, and is left out.", "These further numbers aren't settled. A state at a charge of +1 isn't counted, since this method can't put a further, loosely held hole on the same footing as the trapped first one. If it is counted, then by r²SCAN's own states, at +2, +1, 0, −1 and −2, without the trapped one, the metastable (+2/+1) lies 0.44 eV above the valence-band top. The distortion that traps the hole costs 0.83 eV, so that its light would peak at 1.25 eV."], "on_the_method": {"known_error": "This sort of defect wasn't checked systematically, but donors' levels deeper than 0.1 eV were 0.4 eV from measured ones on average, and anion vacancies' 0.6 eV; formation energies were 0.5 eV off for Schottky and Frenkel pairs, nearly all in halides, and a like calculation of neutral oxygen vacancies was 0.8 eV off."}}, "run_times": {"this_property": ["Our DFT code, r²SCAN single point (52 atoms, 3×3×3 k-mesh): 54 s on 4 vCPUs (Intel Xeon).", "Our DFT code, HSE06 single point with band energies (52 atoms, 12 k-points, bands at 2 k-points): 2.2 min on 32 vCPUs (AMD EPYC).", "Our DFT code, r²SCAN single point with band energies (52 atoms, 36 k-points, bands at 4 k-points): 12 s on 16 vCPUs (AMD EPYC).", "Our DFT code, r²SCAN DFPT Γ-point phonons, permittivity and Born charges with their ground state (52 atoms, 3×3×3 k-mesh, further k-points of its own for the field's response): 4.3 min on 16 vCPUs (Intel Xeon).", "pydefect, finite-size charge corrections, 30 runs: 2 to 6 s each on 4 vCPUs, summing to 84 s.", "Its runs, timed or not, include those on the perfect crystal, and any on an element, but not those behind its hull of competing phases."]}}